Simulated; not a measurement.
{"material": "amorphous B₁O₁.₀₉N₀.₂₇ on monolayer MoS₂", "family": "amorphous insulators on monolayer channels", "design": {"channel": "MoS2", "host": "B", "guest": null, "share": 0.5, "nitrogen": 0.2}, "what": "one periodic stack of amorphous B₁O₁.₀₉N₀.₂₇ and monolayer MoS₂, with two interfaces", "formula": "Mo12B64H8N18O73S24", "method": "A stack is periodic, with one perfect trigonal prismatic sheet of 12 formula units between the two faces of a film of the insulator. The film was melted and quenched alone by the learned potential PET-MAD, with every mass set to 25 u, and four hydrogens on each face, which extra anions balance (two H₂O in an oxide). Restraints kept it within 21 Å, the anions apart, and each hydrogen on an anion near its face. That potential, with D3's dispersion, laid the sheet on the film and set the stack's height. Then r²SCAN+rVV10 relaxed its atoms for up to about eight steps at Γ, and r²SCAN at one other k-point lined up the sheet and the film's middle by the potentials at their atoms. The insulator's edges are medians over 6 cells of the glass alone, which PET-MAD quenched and r²SCAN relaxed. They are from PBE0 with 1/ε∞ of exact exchange, in one snapshot of PET-MAD's zero-point and 300 K vibrations. The sheet is cut from the 2H crystal, as r²SCAN+rVV10 relaxes that. Its edges are the free sheet's in HSE06, each moved as spin–orbit coupling moves r²SCAN's. The code is our DFT code, but for the crystal, the spin–orbit shifts and the glass's ε∞, which are VASP's.", "check_against_measurements": {"summary": "This method failed its check, against 20 barriers for holes by photoemission on MoS₂ and WS₂ of one or more layers. A change of insulator was 1.31 eV off (root mean square), where 0.5 was allowed and predicting no change gives 1.28. The values were 1.0 eV off, and the worst, one each of TiO₂ and ZnO, 2.5 eV. Three changes of channel on silica were 0.95 eV off, against 0.57. Six conduction edges by internal photoemission were from 0.4 eV too low to 1.4 eV too high. These figures are from before hydrogen was tethered to the anions in the melt. The channel's gap, which the barrier for electrons subtracts, is unchecked, as are the density, the permittivity and the bonds.", "properties": {}}, "caveats": ["The barriers rest on the dipoles of the film's faces, which the potential and the assumed amount of hydrogen set, and the standard errors leave that out. The potential feels no long-range field, and nothing keeps a film unpolarised. So a stack's barriers are for the film's middle, between faces whose own can differ by 2 eV. An insulator that is grown on a sheet may meet it quite differently, and its screening of the sheet's gap isn't included.", "A stack has a gap if r²SCAN gives it over 0.3 eV at its one k-point. The others are averaged in, and the mean is unsound if they are the majority.", "By our own rule, a cell is partly crystallised if its cations' strongest Bragg peak is over half a perfect crystal's. Glassy ones have 0.15 to 0.4 of it, and some lie between.", "The hybrid's gaps of these glasses can miss those of real films by about 2 eV either way. Silica's is 9.9 eV against a measured 8.9 (Afanas'ev and Stesmans, 2000).", "The quick quench leaves defects in some films, such as molecules of water, or silicon with under four anions."], "this_stack": {"electron_barrier_ev": 4.422, "hole_barrier_ev": 1.853, "r2scan_gap_at_one_k_point_ev": 0.962}, "mean_of_all_stacks": {"electron_barrier_ev": 3.092, "hole_barrier_ev": 3.188, "percent_with_a_gap": 93.75}, "partly_crystallised": false, "strongest_bragg_peak_of_the_cations": 0.14, "closest_pair_across_without_hydrogen": {"atoms": "S–B", "angstrom": 1.99}, "hydrogens_on_no_anion": 0, "quench_ps": 14.7, "structure_from_learned_potential": {"lattice_angstrom": [[11.0, 0.0, 0.0], [-5.5, 9.526, 0.0], [0.0, 0.0, 28.712]], "sites_fractional": [["Mo", 0.1552, 0.6532, 0.0458], ["S", 0.8218, 0.3195, 0.9921], ["S", 0.822, 0.3207, 0.1007], ["Mo", 0.3222, 0.9863, 0.0471], ["S", 0.9886, 0.6531, 0.992], ["S", 0.9875, 0.6534, 0.0999], ["Mo", 0.1546, 0.1533, 0.0472], ["S", 0.8225, 0.8205, 0.9907], ["S", 0.8167, 0.8163, 0.0985], ["Mo", 0.3194, 0.4857, 0.0449], ["S", 0.9899, 0.1543, 0.992], ["S", 0.9859, 0.1515, 0.1006], ["Mo", 0.4861, 0.8192, 0.043], ["S", 0.1501, 0.4838, 0.9919], ["S", 0.1555, 0.4867, 0.1002], ["Mo", 0.4874, 0.3187, 0.0473], ["S", 0.157, 0.9876, 0.9934], ["S", 0.1532, 0.9849, 0.1008], ["Mo", 0.6525, 0.6511, 0.0432], ["S", 0.3213, 0.3176, 0.9932], ["S", 0.3212, 0.3226, 0.1007], ["Mo", 0.8208, 0.9859, 0.0452], ["S", 0.4818, 0.6481, 0.9867], ["S", 0.4881, 0.6546, 0.0973], ["Mo", 0.6548, 0.1532, 0.0465], ["S", 0.3185, 0.8221, 0.9912], ["S", 0.3242, 0.8189, 0.0992], ["Mo", 0.8208, 0.4855, 0.046], ["S", 0.4873, 0.1526, 0.9934], ["S", 0.4886, 0.1527, 0.1015], ["Mo", 0.9871, 0.8191, 0.0459], ["S", 0.6516, 0.4797, 0.992], ["S", 0.6549, 0.4899, 0.0998], ["Mo", 0.9874, 0.319, 0.0465], ["S", 0.6559, 0.9899, 0.9911], ["S", 0.6521, 0.9824, 0.0987], ["B", 0.933, 0.0278, 0.3832], ["O", 0.7538, 0.172, 0.8769], ["B", 0.0559, 0.9239, 0.8489], ["B", 0.3751, 0.2314, 0.8786], ["B", 0.0003, 0.3968, 0.6489], ["O", 0.7096, 0.6732, 0.4288], ["B", 0.3862, 0.05, 0.4633], ["O", 0.4444, 0.0856, 0.4183], ["N", 0.6127, 0.0217, 0.6714], ["N", 0.3009, 0.1185, 0.4608], ["B", 0.3682, 0.4434, 0.8573], ["O", 0.718, 0.6963, 0.7544], ["O", 0.5791, 0.4271, 0.4409], ["O", 0.681, 0.9062, 0.5471], ["O", 0.4042, 0.942, 0.7185], ["O", 0.0796, 0.7173, 0.2041], ["O", 0.16, 0.0159, 0.2149], ["O", 0.8371, 0.3641, 0.3152], ["N", 0.1107, 0.1759, 0.4916], ["B", 0.9055, 0.3086, 0.3408], ["B", 0.7403, 0.9392, 0.5906], ["O", 0.3725, 0.515, 0.7001], ["O", 0.3205, 0.6694, 0.6605], ["O", 0.0084, 0.878, 0.8929], ["B", 0.4096, 0.2829, 0.2289], ["B", 0.024, 0.9388, 0.2284], ["O", 0.5989, 0.6633, 0.5339], ["B", 0.2772, 0.3985, 0.2318], ["B", 0.2471, 0.2277, 0.3489], ["O", 0.9249, 0.9149, 0.1954], ["B", 0.4316, 0.4529, 0.7245], ["O", 0.5764, 0.3594, 0.631], ["O", 0.6959, 0.7634, 0.3548], ["B", 0.8599, 0.9536, 0.8223], ["O", 0.6331, 0.9228, 0.883], ["O", 0.9704, 0.9313, 0.8161], ["B", 0.8926, 0.5772, 0.7872], ["O", 0.291, 0.4868, 0.8355], ["B", 0.0359, 0.4835, 0.8186], ["O", 0.8855, 0.4383, 0.2365], ["O", 0.2736, 0.6782, 0.2041], ["O", 0.9356, 0.2206, 0.3188], ["B", 0.9409, 0.6565, 0.3391], ["O", 0.3856, 0.5126, 0.2532], ["O", 0.6845, 0.3612, 0.501], ["B", 0.2883, 0.029, 0.2159], ["O", 0.4076, 0.1602, 0.2233], ["O", 0.8775, 0.4805, 0.4485], ["O", 0.9622, 0.2746, 0.4683], ["N", 0.974, 0.0183, 0.3364], ["O", 0.7496, 0.8997, 0.7924], ["B", 0.871, 0.2337, 0.7098], ["O", 0.706, 0.6107, 0.6248], ["B", 0.0604, 0.5213, 0.5196], ["O", 0.9082, 0.2371, 0.2136], ["B", 0.4047, 0.612, 0.6651], ["O", 0.4676, 0.1337, 0.6673], ["O", 0.1552, 0.5927, 0.8364], ["O", 0.8833, 0.6305, 0.8291], ["B", 0.239, 0.0002, 0.7922], ["N", 0.797, 0.5296, 0.748], ["B", 0.5809, 0.7776, 0.5314], ["B", 0.7499, 0.0452, 0.8722], ["B", 0.3276, 0.6136, 0.5142], ["B", 0.8248, 0.4297, 0.491], ["O", 0.9592, 0.202, 0.5451], ["O", 0.9456, 0.5812, 0.3764], ["N", 0.3305, 0.6492, 0.9009], ["O", 0.9596, 0.7876, 0.3472], ["O", 0.3207, 0.1409, 0.7809], ["B", 0.4902, 0.5303, 0.5234], ["B", 0.6492, 0.6952, 0.6256], ["N", 0.77, 0.3932, 0.8683], ["B", 0.2203, 0.7674, 0.2058], ["O", 0.0705, 0.5356, 0.6602], ["O", 0.9886, 0.879, 0.2716], ["O", 0.5647, 0.4757, 0.7197], ["O", 0.8525, 0.9149, 0.4122], ["N", 0.9199, 0.4607, 0.5297], ["B", 0.8361, 0.3042, 0.2207], ["B", 0.6829, 0.0993, 0.63], ["N", 0.9355, 0.3511, 0.6043], ["O", 0.6018, 0.6135, 0.2909], ["B", 0.3451, 0.2708, 0.7902], ["B", 0.9557, 0.2577, 0.4208], ["B", 0.2601, 0.5825, 0.8595], ["O", 0.519, 0.424, 0.5208], ["B", 0.8787, 0.4674, 0.2831], ["O", 0.3011, 0.2985, 0.2126], ["O", 0.8653, 0.041, 0.8568], ["O", 0.8161, 0.0949, 0.721], ["O", 0.3711, 0.3216, 0.8383], ["B", 0.625, 0.5393, 0.4122], ["O", 0.1751, 0.2629, 0.3229], ["N", 0.3208, 0.1917, 0.3733], ["N", 0.7915, 0.0845, 0.6067], ["O", 0.5096, 0.647, 0.6338], ["B", 0.825, 0.5486, 0.8677], ["B", 0.9733, 0.896, 0.3173], ["B", 0.9157, 0.4685, 0.4042], ["O", 0.9678, 0.3579, 0.8437], ["O", 0.2016, 0.8971, 0.7604], ["B", 0.5623, 0.2295, 0.6361], ["O", 0.1787, 0.7445, 0.701], ["B", 0.5946, 0.4052, 0.4869], ["N", 0.9282, 0.3476, 0.3901], ["O", 0.4378, 0.4965, 0.8984], ["B", 0.626, 0.6305, 0.337], ["B", 0.8511, 0.4311, 0.7454], ["N", 0.1914, 0.5873, 0.5131], ["O", 0.1463, 0.3805, 0.2292], ["O", 0.7364, 0.8381, 0.6191], ["B", 0.6305, 0.3085, 0.8789], ["B", 0.2634, 0.8631, 0.7255], ["O", 0.5187, 0.3941, 0.2523], ["B", 0.6932, 0.9853, 0.7041], ["B", 0.2027, 0.1463, 0.4783], ["N", 0.9678, 0.5031, 0.7788], ["O", 0.8057, 0.6056, 0.9061], ["O", 0.6922, 0.2215, 0.2113], ["B", 0.6457, 0.0861, 0.2089], ["N", 0.4029, 0.9676, 0.4962], ["O", 0.6525, 0.8507, 0.7174], ["B", 0.0132, 0.2164, 0.5009], ["B", 0.7089, 0.8145, 0.7543], ["O", 0.5959, 0.9587, 0.2078], ["B", 0.897, 0.2105, 0.5838], ["B", 0.8384, 0.3071, 0.8623], ["B", 0.6919, 0.5673, 0.739], ["B", 0.7561, 0.7852, 0.3984], ["B", 0.0286, 0.252, 0.2345], ["O", 0.0213, 0.1434, 0.259], ["B", 0.4089, 0.5969, 0.918], ["B", 0.0206, 0.1562, 0.3091], ["B", 0.3569, 0.1432, 0.4115], ["B", 0.6945, 0.4824, 0.6178], ["N", 0.313, 0.9162, 0.2087], ["O", 0.1905, 0.9628, 0.8367], ["B", 0.5023, 0.505, 0.2653], ["O", 0.3476, 0.3597, 0.7583], ["O", 0.5863, 0.517, 0.3662], ["N", 0.4983, 0.2326, 0.886], ["B", 0.4252, 0.869, 0.5063], ["O", 0.3583, 0.5061, 0.5171], ["O", 0.2508, 0.1748, 0.9], ["O", 0.6458, 0.1923, 0.6117], ["N", 0.4483, 0.7581, 0.5149], ["B", 0.1924, 0.648, 0.6749], ["O", 0.8097, 0.485, 0.5994], ["O", 0.9756, 0.1565, 0.4019], ["B", 0.8821, 0.4296, 0.5793], ["B", 0.4916, 0.0311, 0.6855], ["O", 0.8026, 0.3054, 0.7241], ["O", 0.9859, 0.2983, 0.6822], ["O", 0.9159, 0.6017, 0.2947], ["H", 0.4149, 0.9428, 0.2081], ["H", 0.3737, 0.7254, 0.2087], ["H", 0.832, 0.8724, 0.2084], ["H", 0.0218, 0.6175, 0.209], ["H", 0.2445, 0.1224, 0.928], ["H", 0.0789, 0.8781, 0.913], ["H", 0.5532, 0.9287, 0.8936], ["H", 0.853, 0.7078, 0.9038]]}, "structure_after_r2scan": {"lattice_angstrom": [[11.0, 0.0, 0.0], [-5.5, 9.526, 0.0], [0.0, 0.0, 28.712]], "sites_fractional": [["Mo", 0.0718, 0.581, 0.0481], ["S", 0.7385, 0.2473, 0.9938], ["S", 0.7385, 0.2472, 0.1025], ["Mo", 0.2377, 0.9136, 0.0489], ["S", 0.9053, 0.5806, 0.9937], ["S", 0.9044, 0.5798, 0.1026], ["Mo", 0.0703, 0.0798, 0.0489], ["S", 0.7403, 0.7489, 0.9935], ["S", 0.7372, 0.7465, 0.1024], ["Mo", 0.2355, 0.4125, 0.0479], ["S", 0.905, 0.0804, 0.9937], ["S", 0.9033, 0.08, 0.1031], ["Mo", 0.4041, 0.7491, 0.0465], ["S", 0.0696, 0.4135, 0.9934], ["S", 0.0713, 0.4142, 0.1028], ["Mo", 0.4044, 0.2485, 0.0487], ["S", 0.0718, 0.9138, 0.9946], ["S", 0.0704, 0.9126, 0.1032], ["Mo", 0.5733, 0.5803, 0.0471], ["S", 0.2352, 0.2457, 0.995], ["S", 0.2365, 0.2478, 0.103], ["Mo", 0.7375, 0.9137, 0.0479], ["S", 0.4038, 0.5791, 0.9929], ["S", 0.4052, 0.5819, 0.1008], ["Mo", 0.5719, 0.0807, 0.0482], ["S", 0.236, 0.7491, 0.9933], ["S", 0.2396, 0.7471, 0.1022], ["Mo", 0.738, 0.4137, 0.048], ["S", 0.4041, 0.0808, 0.9946], ["S", 0.4055, 0.0815, 0.1031], ["Mo", 0.9047, 0.7469, 0.0484], ["S", 0.5717, 0.4122, 0.9935], ["S", 0.5722, 0.4157, 0.1027], ["Mo", 0.9049, 0.2472, 0.0482], ["S", 0.5725, 0.9163, 0.9932], ["S", 0.5696, 0.9122, 0.102], ["B", 0.9357, 0.0368, 0.3849], ["O", 0.7787, 0.2132, 0.8739], ["B", 0.0423, 0.9374, 0.8411], ["B", 0.381, 0.2181, 0.8793], ["B", 0.045, 0.4163, 0.6514], ["O", 0.7174, 0.6757, 0.4245], ["B", 0.4302, 0.0784, 0.4566], ["O", 0.4754, 0.0991, 0.41], ["N", 0.6395, 0.0607, 0.6665], ["N", 0.3412, 0.1423, 0.454], ["B", 0.3364, 0.4118, 0.8623], ["O", 0.7206, 0.7141, 0.7409], ["O", 0.6201, 0.4338, 0.4378], ["O", 0.7307, 0.9327, 0.5434], ["O", 0.4334, 0.0035, 0.7139], ["O", 0.0534, 0.7132, 0.196], ["O", 0.1555, 0.0095, 0.2084], ["O", 0.8559, 0.3844, 0.3222], ["N", 0.1615, 0.2055, 0.4914], ["B", 0.9286, 0.3282, 0.3454], ["B", 0.7707, 0.9679, 0.5887], ["O", 0.4007, 0.5324, 0.7079], ["O", 0.3803, 0.6921, 0.6595], ["O", 0.982, 0.9042, 0.8842], ["B", 0.4128, 0.2668, 0.2274], ["B", 0.0297, 0.9428, 0.2315], ["O", 0.63, 0.685, 0.5319], ["B", 0.2855, 0.3869, 0.2254], ["B", 0.264, 0.2365, 0.3463], ["O", 0.9117, 0.9081, 0.2057], ["B", 0.4417, 0.4547, 0.7327], ["O", 0.6391, 0.4194, 0.6274], ["O", 0.7128, 0.7588, 0.3483], ["B", 0.8585, 0.9759, 0.8123], ["O", 0.6668, 0.9662, 0.8842], ["O", 0.9717, 0.9574, 0.8054], ["B", 0.9203, 0.6143, 0.7815], ["O", 0.288, 0.478, 0.8364], ["B", 0.063, 0.5195, 0.8125], ["O", 0.898, 0.4527, 0.2433], ["O", 0.2185, 0.6436, 0.2131], ["O", 0.9524, 0.2381, 0.3217], ["B", 0.9716, 0.6804, 0.3447], ["O", 0.3925, 0.5014, 0.2475], ["O", 0.7248, 0.4217, 0.5098], ["B", 0.2803, 0.0136, 0.214], ["O", 0.4048, 0.1403, 0.2225], ["O", 0.9045, 0.4974, 0.452], ["O", 0.0187, 0.3119, 0.4704], ["N", 0.988, 0.0338, 0.3393], ["O", 0.7349, 0.8948, 0.7901], ["B", 0.8903, 0.2575, 0.7104], ["O", 0.7775, 0.669, 0.617], ["B", 0.0995, 0.5558, 0.5206], ["O", 0.9109, 0.2476, 0.2184], ["B", 0.4524, 0.6256, 0.6706], ["O", 0.514, 0.1923, 0.6616], ["O", 0.1889, 0.6191, 0.8294], ["O", 0.906, 0.6646, 0.8239], ["B", 0.2434, 0.9924, 0.7913], ["N", 0.8242, 0.5651, 0.7423], ["B", 0.6221, 0.8052, 0.5292], ["B", 0.7726, 0.0866, 0.8663], ["B", 0.3631, 0.6553, 0.5171], ["B", 0.8601, 0.4658, 0.4961], ["O", 0.0103, 0.2299, 0.5464], ["O", 0.9827, 0.608, 0.3816], ["N", 0.3164, 0.6316, 0.9035], ["O", 0.9886, 0.8111, 0.3523], ["O", 0.3208, 0.1343, 0.7806], ["B", 0.5121, 0.5556, 0.5218], ["B", 0.6926, 0.7237, 0.6264], ["N", 0.7858, 0.4274, 0.8618], ["B", 0.1887, 0.7494, 0.2069], ["O", 0.131, 0.5521, 0.6641], ["O", 0.027, 0.9039, 0.2767], ["O", 0.5721, 0.4682, 0.7343], ["O", 0.8434, 0.9179, 0.4095], ["N", 0.9591, 0.4873, 0.5326], ["B", 0.8427, 0.3169, 0.2285], ["B", 0.7201, 0.1387, 0.6262], ["N", 0.987, 0.3798, 0.6058], ["O", 0.6067, 0.6022, 0.2867], ["B", 0.3348, 0.2582, 0.7922], ["B", 0.9874, 0.2797, 0.4242], ["B", 0.2665, 0.5833, 0.8584], ["O", 0.5252, 0.4439, 0.5108], ["B", 0.8973, 0.4863, 0.2898], ["O", 0.3116, 0.2874, 0.2071], ["O", 0.8745, 0.0821, 0.8408], ["O", 0.824, 0.1177, 0.723], ["O", 0.3417, 0.2931, 0.8424], ["B", 0.653, 0.5405, 0.4077], ["O", 0.1892, 0.2769, 0.3236], ["N", 0.3459, 0.1992, 0.3652], ["N", 0.8234, 0.1148, 0.6035], ["O", 0.5637, 0.6394, 0.6461], ["B", 0.8275, 0.5781, 0.8594], ["B", 0.9987, 0.9165, 0.3218], ["B", 0.951, 0.4924, 0.4083], ["O", 0.9879, 0.3964, 0.8386], ["O", 0.2372, 0.8924, 0.7629], ["B", 0.6163, 0.2859, 0.6318], ["O", 0.2393, 0.7734, 0.6967], ["B", 0.6254, 0.4347, 0.4855], ["N", 0.9638, 0.3723, 0.3936], ["O", 0.3807, 0.4443, 0.9073], ["B", 0.6473, 0.6241, 0.3319], ["B", 0.8796, 0.4672, 0.7409], ["N", 0.23, 0.6394, 0.5145], ["O", 0.156, 0.3707, 0.2203], ["O", 0.7441, 0.8655, 0.6209], ["B", 0.6476, 0.3354, 0.8738], ["B", 0.3069, 0.8909, 0.723], ["O", 0.5183, 0.3753, 0.2525], ["B", 0.7058, 0.0145, 0.7012], ["B", 0.2487, 0.173, 0.4749], ["N", 0.9984, 0.5437, 0.7729], ["O", 0.7747, 0.6234, 0.8933], ["O", 0.6975, 0.2423, 0.2208], ["B", 0.638, 0.1065, 0.2144], ["N", 0.4613, 0.0125, 0.4922], ["O", 0.6563, 0.8771, 0.7132], ["B", 0.0657, 0.2476, 0.502], ["B", 0.7058, 0.8274, 0.748], ["O", 0.5858, 0.9806, 0.2071], ["B", 0.9414, 0.2393, 0.5829], ["B", 0.859, 0.3465, 0.8568], ["B", 0.7039, 0.5827, 0.7374], ["B", 0.7615, 0.7866, 0.3937], ["B", 0.0342, 0.2553, 0.2344], ["O", 0.0296, 0.1528, 0.2614], ["B", 0.364, 0.5547, 0.9249], ["B", 0.0343, 0.1707, 0.3118], ["B", 0.3862, 0.1554, 0.4039], ["B", 0.7643, 0.5382, 0.6161], ["N", 0.295, 0.8937, 0.2099], ["O", 0.1705, 0.9521, 0.8323], ["B", 0.5068, 0.4916, 0.2624], ["O", 0.3435, 0.3545, 0.7623], ["O", 0.6229, 0.5145, 0.361], ["N", 0.5176, 0.2502, 0.8812], ["B", 0.4767, 0.9095, 0.5033], ["O", 0.3824, 0.5416, 0.523], ["O", 0.2688, 0.1359, 0.9053], ["O", 0.6972, 0.2429, 0.6087], ["N", 0.4911, 0.7945, 0.515], ["B", 0.2516, 0.6715, 0.6737], ["O", 0.8823, 0.5314, 0.6076], ["O", 0.9761, 0.1598, 0.4074], ["B", 0.9377, 0.4648, 0.5829], ["B", 0.5254, 0.0826, 0.6797], ["O", 0.8288, 0.3378, 0.722], ["O", 0.0099, 0.3131, 0.6855], ["O", 0.9391, 0.6224, 0.3005], ["H", 0.3952, 0.9131, 0.2126], ["H", 0.3097, 0.6707, 0.2255], ["H", 0.8287, 0.8715, 0.2248], ["H", 0.9897, 0.6179, 0.2061], ["H", 0.2946, 0.0971, 0.9314], ["H", 0.0435, 0.9051, 0.9085], ["H", 0.5971, 0.9757, 0.9016], ["H", 0.8119, 0.7243, 0.8915]]}, "definitions": "The barrier for holes is the channel's valence edge less the insulator's, and that for electrons is the insulator's conduction edge less the channel's. By our own rule, the glass's valence edge passes over one filled level for every 20 anions, which in oxides usually puts it 0.2 to 0.7 eV under the highest, and with nitrogen can put it further. Its conduction edge passes over up to as many empty levels that are spread over fewer than ten atoms.", "run_times": ["r²SCAN and HSE06 on the channel in our DFT code, 2 runs (3 to 12 atoms): 8 to 30 s each on 16 vCPUs (AMD EPYC, Intel Xeon).", "melt, quench and vibrations of the glass with PET-MAD, 6 runs (137 atoms): 1,628 to 3,449 s each on 4 vCPUs (AMD EPYC, Intel Xeon).", "r²SCAN relaxation of the glass in our DFT code, 6 runs (137 atoms): 357 to 791 s each on 16 vCPUs (AMD EPYC, Intel Xeon).", "levels of the glass in our DFT code, once with HSE06 and twice with dielectric-dependent PBE0, 6 runs (137 atoms): 206 to 301 s each on 16 vCPUs (AMD EPYC).", "melt and quench of the film with PET-MAD, 16 runs (163 atoms): 1,850 to 3,178 s each on 4 vCPUs (AMD EPYC).", "relaxation of the sheet on the film with PET-MAD and D3, 16 runs (199 atoms): 278 to 2,195 s each on 4 vCPUs (AMD EPYC, Intel Xeon).", "r²SCAN+rVV10 relaxation of the stack in our DFT code, 16 runs (199 atoms): 59 to 230 s each on 16 vCPUs (AMD EPYC, Intel Xeon)."]}